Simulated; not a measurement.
{"formula": "Ba2ScO3F", "space_group": "I4mm", "property": "Seebeck coefficient against doping and temperature", "of": {"carriers": "electrons"}, "method": {"name": "Boltzmann equation at a constant relaxation time, on HSE06's bands with spin–orbit coupling, as our own script fitted them to its levels and r²SCAN's", "program": "The DFT code and BoltzTraP2 26.3.1", "known_error": "In our only tests with gaps over 1 eV in r²SCAN, on three oxides and TiCoSb, whose gaps reach 2.2 eV, it fell short of all 14 measured coefficients, typically by a third."}, "notes": ["BoltzTraP2 interpolated the bands from 129 k-points that symmetry leaves distinct, and misses further points near the edges by about 1 meV.", "Each mass is that of one parabolic band with as many electrons and the same conductivity or Seebeck coefficient.", "The values without an axis are for grains of all orientations side by side.", "While one sign of carrier conducts, the coefficient depends on how the relaxation time changes with energy, and not on its length. The second set of values has scattering in proportion to the density of states, which in doped crystals missed measurements by more, nearly always falling short, and sometimes had the wrong sign.", "The highest power factor is sought among the dopings of 10¹⁷ to 10²¹ per cm³ that give the coefficient the carriers' own sign, and leave the Fermi level within 0.5 eV of the gap.", "Doping only moves the Fermi level in the static crystal's bands, which is crude at 10²¹ per cm³. Phonon drag and polarons are left out, and whether the crystal can be so doped or so heated isn't calculated.", "The remaining notes are on the crystal's structure and ground state.", "The gap in r²SCAN is typically 20 to 30% too narrow, by our tests."], "caution": "Some of these results are doubtful; see the notes after them.", "structure": {"cell": {"a": 4.148, "c": 13.523}, "sites": [["Ba", "2a", 0, 0, 0], ["Ba", "2a", 0, 0, 0.275], ["Sc", "2a", 0, 0, 0.6258], ["O", "2a", 0, 0, 0.4764], ["O", "4b", 0, 0.5, 0.1447], ["F", "2a", 0, 0, 0.8036]], "relaxed_in": "r²SCAN", "starting_structure": "a calculated one from the Materials Project"}, "values": {"net_doping_per_cm3": [1e+18, 1e+19, 1e+20, 1e+21], "seebeck_coefficient_microvolt_per_K": {"300 K": [-417, -225, -75, null], "600 K": [-507, -311, -133, null], "900 K": [-560, -363, -177, -66]}, "seebeck_coefficient_with_scattering_by_density_of_states_microvolt_per_K": {"300 K": [-367, -181, -48, null], "600 K": [-458, -263, -94, null], "900 K": [-507, -311, -128, 19]}, "seebeck_coefficient_by_axis_microvolt_per_K": {"a": {"300 K": [-417, -225, -75, null], "600 K": [-507, -311, -134, null], "900 K": [-562, -365, -180, -79]}, "c": {"300 K": [-417, -225, -73, null], "600 K": [-505, -309, -131, null], "900 K": [-554, -357, -169, -13]}}, "conductivity_over_relaxation_time_1e18_per_ohm_m_s": {"300 K": [0.051, 0.5, 4.9, null], "600 K": [0.049, 0.49, 4.7, null], "900 K": [0.047, 0.47, 4.5, 30]}, "conductivity_over_relaxation_time_by_axis_1e18_per_ohm_m_s": {"a": {"300 K": [0.055, 0.55, 5.3, null], "600 K": [0.054, 0.54, 5.2, null], "900 K": [0.052, 0.52, 5.0, 36]}, "c": {"300 K": [0.041, 0.41, 3.9, null], "600 K": [0.04, 0.39, 3.8, null], "900 K": [0.037, 0.37, 3.5, 17]}}, "fermi_level_above_the_conduction_band_bottom_eV": {"300 K": [-0.06, 0.01, 0.13, null], "600 K": [-0.17, -0.05, 0.12, null], "900 K": [-0.31, -0.13, 0.09, 0.49]}, "conductivity_mass_in_electron_masses": {"300 K": [0.56, 0.56, 0.58, null], "600 K": [0.57, 0.58, 0.59, null], "900 K": [0.6, 0.6, 0.62, 0.95]}, "seebeck_mass_in_electron_masses": {"300 K": [0.55, 0.55, 0.56, null], "600 K": [0.55, 0.56, 0.56, null], "900 K": [0.56, 0.56, 0.56, 0.75]}, "highest_power_factor_over_relaxation_time_1e10_W_per_m_K2_s": {"300 K": 3.1, "600 K": 8.4, "900 K": 15}, "doping_at_that_power_factor_per_cm3": {"300 K": 4e+19, "600 K": 1e+20, "900 K": 2e+20}, "seebeck_coefficient_at_that_power_factor_microvolt_per_K": {"300 K": -130, "600 K": -136, "900 K": -142}, "gap_of_these_bands_eV": 5.04}, "ground_state": {"method": "r²SCAN", "program": "dft", "energy_above_hull_meV_per_atom": 0, "magnetic_order": "none"}, "notes_on_the_results": {"notes": ["The bands are r²SCAN's, corrected by a fit to HSE06's own levels at 50 k-points. Near the edges the fit misses a point that is left out of it by about 4 meV, on average.", "The bands have a gap of 5.04 eV, against a gap of 4.02 eV in r²SCAN with spin–orbit coupling.", "Within 0.3 eV of their bottom, the conduction bands have minima at the zone-boundary point k = (0, 0, 1) (one valley). Here k is in the reciprocal axes of the conventional cell. Valleys with a barrier of under 15 meV between them count as one.", "A null Seebeck coefficient at one doping is where the Fermi level would lie over 0.5 eV beyond the gap, which wasn't calculated."]}, "run_times": {"this_property": ["r²SCAN+SOC single point with band energies, 2 runs (7 atoms, 72 k-points): 10 s (bands at 97 k-points) and 12 s (bands at 48 k-points) on 16 vCPUs (AMD EPYC).", "r²SCAN+SOC single point with band energies, 4 runs (7 atoms, 72 k-points): from 11 s (bands at 7 k-points) to 16 s (bands at 15 k-points) on 4 vCPUs (AMD EPYC), summing to 51 s.", "Gaussian-process model of a hybrid's correction to the bands, 3 runs: 1 to 2 s each on 4 vCPUs (Intel Xeon), summing to 4 s.", "HSE06+SOC single point with band energies, 2 runs (7 atoms, 75 k-points, light settings): 52 s (bands at 17 k-points) and 57 s (bands at 21 k-points) on 16 vCPUs (AMD EPYC).", "BoltzTraP2, band interpolation and Boltzmann transport (7 atoms, 16 bands, 129 irreducible k-points): 7 s on 4 vCPUs (Intel Xeon).", "BoltzTraP2, band interpolation and search for valleys (7 atoms, 16 bands, 129 irreducible k-points): 3 s on 4 vCPUs (Intel Xeon).", "Together these used 39 vCPU-minutes."]}}